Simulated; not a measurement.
{"material": "AlN with As on 2.08% of the anion sites, stress-free", "series": ["Wurtzites with 1 As on anion sites, in a cell of 48 formula units, stress-free: the host changes", "AlN with n As on anion sites, in a cell of 48 formula units, stress-free: the number n changes"], "method": "Plane-wave PAW DFT in our DFT code, with static nuclei, in a neutral periodic cell of 48 formula units, Al48N47As. Structures were searched with the learned potential PET-MAD, which also proposed the steps, and relaxed on r²SCAN+rVV10's forces at the k-point (¼, ¼, ¼). Values in r²SCAN, PBEsol and LDA are each relaxed again in that functional, on its own lattice, and HSE06's are single points on the r²SCAN+rVV10 structures. Energies, gaps and charges are taken on four k-points that include Γ, after a search for lower electronic states, which also tries spin in the main method, and in the others if the gap is narrow. A gap is between the last filled and the first empty level there, a defect's included. The smooth cutoff is centred at 570 eV, or 510 eV in HSE06. The cell's size and c/a are free, and it keeps its hexagonal or cubic shape. Coordinations are Hoppe's effective ones, with their weighted bond lengths. PET-MAD tried each compensating vacancy or guest anion on each site in turn, separately in each stress-free phase. The layered structure is the wurtzite's own cell, relaxed with each column's mean buckling held at zero, so it needn't be a minimum. Two cells' levels are lined up by the mean electrostatic potential at their N atoms. There is no vibrational, surface or interface energy.", "known_errors": ["The checks against measurements give mean differences, for r²SCAN+rVV10 unless another method is named. Our marks were set beforehand. A value's is in brackets, and changes between compositions or stresses have to be within 50% of their size, with 80% going the right way.", "The lattice constant a, against AlScN and GaScN films: 0.8% off on 13 values (mark 1%); the changes are 31% off; 9 of 9 go the right way. This met our marks.", "The ratio c/a, against AlScN, AlBN, GaScN and ZnMgO films: 0.9% off on 20 values (mark 1.5%); the changes are 33% off; 12 of 12 go the right way. This met our marks.", "The HSE06 gap, against AlScN, AlBN, AlYN and ZnMgO films: 12% off on 13 values (mark 10%); the changes are 39% off; 7 of 8 go the right way. This missed our marks.", "The dopant's share past which rock salt is lower than wurtzite, against where it first appears in films: 33% off on 4 values (mark 25%). This missed our marks. It's 49% against 35 to 40% in AlScN, 37% against 58% in ZnMgO, and 19% against 30% in AlCrN.", "Other dopants weren't checked, nor the effects of vacancies or strain.", "VASP's r²SCAN+rVV10 differs by 1% on 7 energies (of 339 meV per formula unit on average).", "In undoped crystals, on 33 energies (of 350 meV per formula unit on average), the differences from the RPA are 3% for r²SCAN+rVV10, 5% for r²SCAN, 9% for PBEsol, 6% for LDA and 4% for HSE06.", "A doped cell's stress-free phases are searched twice, the second time harder. So a lower form may remain.", "Another quasi-random arrangement of the dopants changed 36 energies between phases by 5% on average, and 27 meV per formula unit at most."], "energy_over_the_wurtzite_phase_meV_per_formula_unit": {"layered hexagonal (held flat)": {"r²SCAN+rVV10": 249.8, "r²SCAN": 259.2, "PBEsol": 215.4, "LDA": 213.7, "HSE06": 248.8, "methods_agree_on_the_sign": "yes"}, "rock salt": {"r²SCAN+rVV10": 366.1, "r²SCAN": 406.9, "PBEsol": 269.2, "LDA": 257.4, "HSE06": 356.8, "methods_agree_on_the_sign": "yes"}, "zinc blende": {"r²SCAN+rVV10": 44.8, "r²SCAN": 45.1, "PBEsol": 41.7, "LDA": 42.1, "HSE06": 48.9, "methods_agree_on_the_sign": "yes"}}, "lowest_of_these": {"r²SCAN+rVV10": "wurtzite", "r²SCAN": "wurtzite", "PBEsol": "wurtzite", "LDA": "wurtzite", "HSE06": "wurtzite"}, "changes": {"from": "AlN, stress-free", "the layered hexagonal (held flat) phase's energy over the wurtzite phase's, in meV per formula unit": {"r²SCAN+rVV10": 32.4, "r²SCAN": 31.8, "PBEsol": 30.7, "LDA": 32.5, "HSE06": 32.9, "methods_agree_on_the_sign": "yes"}, "the rock salt phase's energy over the wurtzite phase's, in meV per formula unit": {"r²SCAN+rVV10": 65.2, "r²SCAN": 64.7, "PBEsol": 60.5, "LDA": 63.4, "HSE06": 66.4, "methods_agree_on_the_sign": "yes"}, "the zinc blende phase's energy over the wurtzite phase's, in meV per formula unit": {"r²SCAN+rVV10": -3.1, "r²SCAN": -3.2, "PBEsol": -2.8, "LDA": -3.0, "HSE06": -3.4, "methods_agree_on_the_sign": "yes"}, "the wurtzite phase's gap, in eV": {"r²SCAN+rVV10": -1.12, "r²SCAN": -1.11, "PBEsol": -1.06, "LDA": -1.14, "HSE06": -1.25, "methods_agree_on_the_sign": "yes"}, "the wurtzite phase's last filled and first empty levels, in eV": {"HSE06": [1.12, -0.13]}}, "phases": {"wurtzite": {"search": "PET-MAD relaxed 91 starts, of which 91 kept this phase, and r²SCAN+rVV10 refined 2.", "r²SCAN+rVV10": {"a_A": 3.122, "c_A": 5.003, "c_over_a": 1.602, "mean_u": 0.3817, "least_and_most_buckling_of_a_column_A": [0.38, 0.62], "volume_per_cation_site_A3": 21.11, "by_element": {"Al": {"coordination": 3.9, "bond_A": 1.896, "bader_charge_e": 2.5}, "N": {"coordination": 4.0, "bond_A": 1.894, "bader_charge_e": -2.5}, "As": {"coordination": 4.0, "bond_A": 2.241, "bader_charge_e": -2.31}}}, "r²SCAN": {"a_A": 3.125, "c_A": 5.009}, "PBEsol": {"a_A": 3.131, "c_A": 5.012}, "LDA": {"a_A": 3.106, "c_A": 4.974}, "gap_eV": {"r²SCAN+rVV10": 3.77, "r²SCAN": 3.79, "PBEsol": 3.05, "LDA": 3.28, "HSE06": 4.38}, "lowest_sites_found": [{"what": "As", "bonded_sites": ["Al", "Al", "Al", "Al"]}]}, "layered hexagonal (held flat)": {"r²SCAN+rVV10": {"a_A": 3.306, "c_A": 4.187, "c_over_a": 1.267, "mean_u": 0.5, "least_and_most_buckling_of_a_column_A": [0.0, 0.0], "volume_per_cation_site_A3": 19.82, "by_element": {"Al": {"coordination": 4.6, "bond_A": 1.949, "bader_charge_e": 2.52}, "N": {"coordination": 4.6, "bond_A": 1.947, "bader_charge_e": -2.53}, "As": {"coordination": 5.0, "bond_A": 2.241, "bader_charge_e": -2.38}}}, "r²SCAN": {"a_A": 3.309, "c_A": 4.194}, "PBEsol": {"a_A": 3.318, "c_A": 4.195}, "LDA": {"a_A": 3.293, "c_A": 4.154}, "gap_eV": {"r²SCAN+rVV10": 3.53, "r²SCAN": 3.56, "PBEsol": 2.85, "LDA": 3.08, "HSE06": 4.18}, "last_filled_and_first_empty_levels'_shifts_from_the_wurtzite_phase_eV": {"HSE06": [0.5, 0.3]}}, "rock salt": {"search": "PET-MAD relaxed 91 starts, of which 91 kept this phase, and r²SCAN+rVV10 refined 2.", "r²SCAN+rVV10": {"a_A": 4.067, "volume_per_cation_site_A3": 16.82, "by_element": {"Al": {"coordination": 5.9, "bond_A": 2.028, "bader_charge_e": 2.54}, "N": {"coordination": 5.9, "bond_A": 2.026, "bader_charge_e": -2.54}, "As": {"coordination": 6.0, "bond_A": 2.229, "bader_charge_e": -2.45}}}, "r²SCAN": {"a_A": 4.072}, "PBEsol": {"a_A": 4.078}, "LDA": {"a_A": 4.044}, "gap_eV": {"r²SCAN+rVV10": 4.52, "r²SCAN": 4.51, "PBEsol": 3.64, "LDA": 3.77, "HSE06": 5.03}, "last_filled_and_first_empty_levels'_shifts_from_the_wurtzite_phase_eV": {"HSE06": [0.28, 0.93]}, "lowest_sites_found": [{"what": "As", "bonded_sites": ["Al", "Al", "Al", "Al", "Al", "Al"]}]}, "zinc blende": {"search": "PET-MAD relaxed 91 starts, of which 91 kept this phase, and r²SCAN+rVV10 refined 2.", "r²SCAN+rVV10": {"a_A": 4.391, "volume_per_cation_site_A3": 21.17, "by_element": {"Al": {"coordination": 3.9, "bond_A": 1.897, "bader_charge_e": 2.49}, "N": {"coordination": 4.0, "bond_A": 1.896, "bader_charge_e": -2.49}, "As": {"coordination": 4.0, "bond_A": 2.235, "bader_charge_e": -2.29}}}, "r²SCAN": {"a_A": 4.396}, "PBEsol": {"a_A": 4.402}, "LDA": {"a_A": 4.367}, "gap_eV": {"r²SCAN+rVV10": 2.68, "r²SCAN": 2.72, "PBEsol": 2.02, "LDA": 2.05, "HSE06": 3.2}, "last_filled_and_first_empty_levels'_shifts_from_the_wurtzite_phase_eV": {"HSE06": [-0.18, -1.36]}, "lowest_sites_found": [{"what": "As", "bonded_sites": ["Al", "Al", "Al", "Al"]}]}}, "r²SCAN+rVV10_structure_of_the_wurtzite_phase": {"cell_A": [[9.366, 0.0, 0.0], [0.0, 10.815, 0.0], [0.0, 0.0, 10.005]], "fractional_positions": {"Al": "0.9988 0.0005 0.9995; 0.1667 0.2505 0.0001; 0.0030 0.1654 0.2527; 0.1667 0.4167 0.2512; 0.0005 0.9996 0.5019; 0.1667 0.2499 0.5018; 0.9990 0.1679 0.7493; 0.1667 0.4168 0.7503; 0.0041 0.5043 0.0006; 0.1667 0.7530 0.0006; 0.0013 0.6669 0.2516; 0.1667 0.9172 0.2504; 0.0010 0.5007 0.5013; 0.1667 0.7508 0.5009; 0.0009 0.6670 0.7501; 0.1667 0.9176 0.7516; 0.3346 0.0004 0.9995; 0.4743 0.2641 0.0123; 0.3302 0.1654 0.2527; 0.4990 0.4208 0.2527; 0.3328 0.9996 0.5019; 0.4962 0.2523 0.4914; 0.3344 0.1679 0.7494; 0.4988 0.4161 0.7494; 0.3292 0.5044 0.0006; 0.4971 0.7442 0.0003; 0.3320 0.6669 0.2516; 0.4965 0.9136 0.2525; 0.3324 0.5008 0.5013; 0.4994 0.7489 0.5014; 0.3325 0.6671 0.7501; 0.5014 0.9158 0.7496; 0.6667 0.9712 0.0123; 0.8590 0.2641 0.0122; 0.6666 0.1664 0.2440; 0.8343 0.4207 0.2527; 0.6667 0.9954 0.4913; 0.8372 0.2523 0.4913; 0.6667 0.1666 0.7089; 0.8345 0.4160 0.7494; 0.6667 0.4985 0.9999; 0.8362 0.7442 0.0003; 0.6667 0.6663 0.2507; 0.8368 0.9136 0.2525; 0.6667 0.5009 0.5019; 0.8339 0.7489 0.5014; 0.6667 0.6658 0.7510; 0.8320 0.9158 0.7496", "N": "0.9998 0.0001 0.1905; 0.1667 0.2505 0.1908; 0.0027 0.1651 0.4407; 0.1667 0.4163 0.4414; 0.9992 0.0003 0.6926; 0.1667 0.2504 0.6913; 0.0058 0.1678 0.9407; 0.1667 0.4170 0.9415; 0.0016 0.5012 0.1912; 0.1667 0.7510 0.1915; 0.0009 0.6668 0.4417; 0.1667 0.9169 0.4414; 0.0009 0.5007 0.6911; 0.1667 0.7513 0.6911; 0.0037 0.6675 0.9404; 0.1667 0.9184 0.9416; 0.3335 0.0000 0.1905; 0.4942 0.2535 0.1998; 0.3306 0.1651 0.4407; 0.4997 0.4204 0.4407; 0.3341 0.0003 0.6926; 0.4949 0.2530 0.6793; 0.3276 0.1677 0.9407; 0.4938 0.4235 0.9412; 0.3318 0.5012 0.1912; 0.4991 0.7479 0.1911; 0.3324 0.6668 0.4417; 0.4966 0.9145 0.4407; 0.3324 0.5007 0.6911; 0.4999 0.7486 0.6914; 0.3296 0.6675 0.9404; 0.4965 0.9081 0.9412; 0.6667 0.9931 0.1998; 0.8391 0.2535 0.1998; 0.6667 0.1665 0.4399; 0.8336 0.4204 0.4407; 0.6667 0.9942 0.6794; 0.8385 0.2530 0.6793; 0.8395 0.4235 0.9412; 0.6667 0.4998 0.1906; 0.8342 0.7479 0.1911; 0.6667 0.6670 0.4414; 0.8367 0.9145 0.4407; 0.6667 0.4990 0.6924; 0.8334 0.7486 0.6914; 0.6667 0.6650 0.9417; 0.8368 0.9081 0.9412", "As": "0.6666 0.1655 0.9362"}}, "run_times": ["one phase's search with PET-MAD, and its r²SCAN+rVV10 relaxations in our DFT code, 6 runs (96 atoms): 169 to 469 s each on 8 vCPUs (AMD EPYC, AMD EPYC 9755, Intel Xeon).", "one route's r²SCAN+rVV10 relaxations and elastic bands in our DFT code, with starts and steps from PET-MAD (96 atoms): 547 s on 8 vCPUs (AMD EPYC 9755).", "r²SCAN+rVV10 single points in our DFT code, with a search for lower electronic states and Bader charges (96 atoms): 448 s on 8 vCPUs (AMD EPYC 9755).", "the phases, bands and saddle relaxed again in r²SCAN, in our DFT code, with steps from PET-MAD (96 atoms): 562 s on 8 vCPUs (AMD EPYC 9755).", "r²SCAN single points in our DFT code, with a search for lower electronic states (96 atoms): 99 s on 8 vCPUs (AMD EPYC 9755).", "the phases, bands and saddle relaxed again in PBEsol, in our DFT code, with steps from PET-MAD (96 atoms): 324 s on 8 vCPUs (AMD EPYC 9755).", "PBEsol single points in our DFT code, with a search for lower electronic states (96 atoms): 62 s on 8 vCPUs (AMD EPYC 9755).", "the phases, bands and saddle relaxed again in LDA, in our DFT code, with steps from PET-MAD (96 atoms): 363 s on 8 vCPUs (AMD EPYC 9755).", "LDA single points in our DFT code, with a search for lower electronic states (96 atoms): 76 s on 8 vCPUs (AMD EPYC 9755).", "HSE06 single points in our DFT code, with a search for lower electronic states (96 atoms): 30 s on one H100."]}